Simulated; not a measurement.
{"formula": "Zr4SnTe5", "space_group": "C2/m", "property": "Mössbauer parameters", "of": {"nucleus": "119Sn"}, "method": {"name": "r²SCAN+rVV10", "program": "dft", "known_error": "In our tests its isomer shifts missed 27 measured ones by 0.12 mm/s on average, and its splittings were typically a quarter off, and too large for tin(II)."}, "notes": ["The parameters are for atoms at rest. Velocities are for the γ ray of 23.87 keV. The splitting has the sign of eQVzz, for the excited level's tabulated quadrupole moment Q of −132 mb (Stone, IAEA, INDC(NDS)-0833, 2021).", "The isomer shift is against CaSnO₃ or SnO₂, from the density at the nucleus by a straight line that is fitted to the measured shifts of 27 sites. How well it ranks similar crystals hasn't been tested.", "Spin–orbit coupling is left out, which can move the gradients at and beside Sn and Te. In our tests it moved some heavy elements' by next to nothing, and Bi's in Bi₂Se₃ by over half."], "structure": {"cell": {"a": 17.654, "b": 4.024, "c": 8.269, "beta": 101.68}, "sites": [["Zr", "4i", 0.1663, 0, 0.076], ["Zr", "4i", 0.497, 0, 0.7549], ["Sn", "2a", 0, 0, 0], ["Te", "2c", 0, 0, 0.5], ["Te", "4i", 0.3325, 0, 0.1856], ["Te", "4i", 0.3315, 0, 0.668]], "relaxed_in": "r²SCAN+rVV10", "starting_structure": "a calculated one from the Alexandria database"}, "values": {"sites": {"Sn": {"isomer_shift_mm_per_s": 1.88, "quadrupole_splitting_mm_per_s": 0.12, "Vzz_1e21_V_per_m2": -1.49, "asymmetry": 0.15, "Vzz_axis": "at 59° to its shortest bond (to Zr)"}}}, "ground_state": {"method": "r²SCAN+rVV10", "program": "dft", "energy_above_hull_meV_per_atom": 99, "magnetic_order": "none"}, "notes_on_the_results": {"notes": ["By Löwdin's projections, Sn's valence shell holds 1.38 s and 3.25 p electrons, of which the p orbital along the axis of Vzz holds 1.09 electrons, and the two across it 1.08 each on average. These counts move charge from anions to cations, so they compare only between sites with like neighbours, and to about 0.03 electron. In our tests an imbalance of under 0.2 electron followed the gradient poorly. In a few test crystals an s electron was worth about +3.6 mm/s of shift, and a p electron −0.4."]}, "run_times": {"this_property": ["r²SCAN+rVV10 single point with electric field gradients, 2 runs (10 atoms): 38 s (756 k-points) and 92 s (1,440 k-points) on 16 vCPUs (Intel Xeon).", "r²SCAN+rVV10 single point (10 atoms, 288 k-points): 22 s on 16 vCPUs (Intel Xeon).", "Together these used 41 vCPU-minutes."]}}